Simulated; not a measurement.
{"reaction": "TaCl4(NHMe) → TaHCl4 + HN=CH2", "what": "β-Hydride elimination from NHMe in tetrachloro(methylamido)tantalum, in the gas", "ligands": {"NHMe": "methylamido"}, "about": "Each species is calculated as one uncharged molecule in vacuum, in its lowest form found, whatever its form in a real solid, liquid or vapour. Molecules are chosen to fill series, and some have never been made.", "series": ["β-Hydride elimination from X in TaCl4X, in the gas"], "method": {"program": "The DFT code, in Gaussian basis sets, with all electrons and scalar relativity (X2C).", "structures": "Shapes, conformers and spins were searched with the learned potential OrbMol-v2. The lowest few of each spin were then relaxed in PBE0-D3(BJ), which also gave the harmonic vibrations. That used x2c-TZVPPall on C and H, and the energies' basis on other atoms.", "energies": "Single points on those structures, each with a search for lower electronic states, in x2c-TZVPPall (quadruple zeta from K on) with added diffuse functions, and with no counterpoise correction. Open shells are unrestricted, and so is a singlet where that lowers it. Each species has the spin that is lowest in ωB97M-V, which is the main method. ωB97M(2) is a double hybrid.", "CCSD(T)": "On restricted Hartree–Fock orbitals, in x2c-TZVPPall, plus MP2's change on going to x2c-QZVPPall with added diffuse functions. Hf to Hg instead have cc-pwCVTZ-PP and cc-pwCVQZ-PP, with core potentials. The valence is correlated, with any shells just under it, and the rest is frozen. It isn't extrapolated to a complete basis.", "thermal_terms": "An ideal gas at 1 bar, of rigid rotors with PBE0-D3(BJ)'s unscaled harmonic vibrations. The entropy of modes under about 100 cm⁻¹ is damped by Grimme's formula. Only one conformer counts, so entropies and free energies of floppy molecules are rough. All the methods share these terms, and the spin–orbit shift.", "charges_and_bond_orders": "Intrinsic charges and spin populations come from the DFT code's own form of intrinsic atomic orbitals, and bond orders are Wiberg–Mayer indices in similar orbitals.", "spin_orbit_coupling": "Its shift is that of self-consistent two-component PBE0, in a triple-zeta basis with spin–orbit core potentials on heavy atoms. A light degenerate radical has its first-order lowering instead, and a free F, Cl or Br atom has its hydride's shift plus that lowering (an atom's from the DFT code's built-in PBE atom)."}, "check_against_measurements": "This kind of step is unchecked, as the check had no such case. On 16 measured enthalpies of reductive elimination (of H2, CH4, SiH4 or a halogen, mostly from groups 13 and 14), ωB97M-V is off by a mean of 11 kJ/mol (3.7%), and passes the marks that were set beforehand.", "check_of_the_search": "Of 139 random reactions that were searched again, with 2.5 times the effort and other random starts, 0 of 263 species and 2 of 32 saddles came out over 4 kJ/mol lower. The largest fall in a barrier was 41 kJ/mol (13%). The reaction enthalpies moved by a mean of 0.1 kJ/mol (0.04%). That leaves out 1 whose repeat hadn't ended.", "products_less_reactants": {"enthalpy_at_298_K_kJ_per_mol": {"ωB97M-V": 216.0, "PBE0-D3(BJ)": 228.1, "r²SCAN-D4": 225.8, "ωB97M(2)": 223.3, "CCSD(T)": 219.1}, "agreement": "The 5 values agree on its sign. They span 12 kJ/mol, or 6% of ωB97M-V's.", "its_parts_kJ_per_mol": {"ωB97M-V electronic energy": 232.6, "spin–orbit shift": -0.5, "PBE0-D3(BJ) zero-point energy": -17.0, "heating to 298 K": 0.9}, "PBE0-D3(BJ)_entropy_at_298_K_J_per_mol_K": 159, "ωB97M-V_Gibbs_energy_at_1_bar_kJ_per_mol": {"298 K": 169, "500 K": 135, "700 K": 102}, "D3(BJ)_dispersion's_part_of_PBE0's_value_kJ_per_mol": 12.0}, "barrier": {"path": "One step, in the reactant's spin, in which a hydrogen moves from the ligand's β carbon to the centre, through a four-membered ring. No other mechanism was searched, and one may be faster.", "search": "It's the lowest found in 16 tries with the learned potential OrbMol-v2, refined in PBE0-D3(BJ). It was followed downhill to both sides in PBE0-D3(BJ) too.", "check_against_measurements": "This reaction counts as unchecked, as the check had too few cases like it. A check on 9 measured activation energies (of β-hydride elimination from alkyls of B, Al and Ga, and of the decay of SiH4, Si2H6 and GeH4) missed its marks, as only 5 gave a saddle in PBE0. With ωB97M-V added for such saddles, 9 of the same cases give one, and ωB97M-V is off by a mean of 10 kJ/mol (6.3%), and most on Si2H6, whose saddle lies under its products. Its changes between like molecules are 83% off, and too few are clear for a verdict.", "notes": ["In enthalpy the saddle lies below the separate products, so parting those takes more than this barrier."], "from_the_separate_reactants_to_the_saddle_without_tunnelling": {"enthalpy_at_298_K_kJ_per_mol": {"ωB97M-V": 179.9, "PBE0-D3(BJ)": 189.2, "r²SCAN-D4": 184.9, "ωB97M(2)": 182.8, "CCSD(T)": 183.8}, "agreement": "The 5 values agree on its sign. They span 9 kJ/mol, or 5% of ωB97M-V's.", "its_parts_kJ_per_mol": {"ωB97M-V electronic energy": 192.8, "spin–orbit shift": 0.2, "PBE0-D3(BJ) zero-point energy": -10.7, "heating to 298 K": -2.3}, "PBE0-D3(BJ)_entropy_at_298_K_J_per_mol_K": -10, "ωB97M-V_Gibbs_energy_at_1_bar_kJ_per_mol": {"298 K": 183, "500 K": 184, "700 K": 185}, "D3(BJ)_dispersion's_part_of_PBE0's_value_kJ_per_mol": -3.3}, "saddle_in_PBE0-D3(BJ)": {"imaginary_wavenumber_cm⁻¹": 332, "breaking": [{"bond": "C–H", "length_Å": 1.996, "order": 0.14}, {"bond": "Ta–N", "length_Å": 2.277, "order": 0.41}], "forming": [{"bond": "Ta–H", "length_Å": 1.804, "order": 0.62}], "moving_hydrogen's_intrinsic_charge_e": -0.21, "centre's_intrinsic_charge_e": 1.27, "atoms_Å": "Ta 0.000 0.000 0.000; Cl -0.938 -2.106 -0.330; Cl 0.001 -0.197 2.260; Cl -1.926 1.169 -0.527; Cl 1.552 1.705 0.001; C 1.383 -0.527 -2.344; N 0.224 0.033 -2.266; H 1.451 -0.993 -0.405; H 1.549 -1.478 -2.851; H 2.256 0.031 -2.023; H -0.517 -0.520 -2.687"}}, "rates": {"method": "Transition-state theory for this one path, with no tunnelling or recrossing. It's capped where the step or its reverse would outrun the collisions of hard spheres 5 Å across. It's the forward rate alone, in the high-pressure limit, so a small molecule at a reactor's pressure can be far slower, and a surface far faster. The rates aren't checked against measurements, and an error of 10 kJ/mol changes one 8-fold at 300 °C. The methods share their entropies, whose error can be tenfold too, and isn't in the spread.", "200 °C": {"log10_of_the_rate_per_s": {"ωB97M-V": -7.3, "PBE0-D3(BJ)": -8.3, "r²SCAN-D4": -7.9, "ωB97M(2)": -7.6, "CCSD(T)": -7.8}, "spread_across_methods_in_powers_of_ten": 1.0, "in_ωB97M-V": {"set_by": "the saddle", "ΔH_kJ_per_mol": 179, "log10_of_the_prefactor_of_exp(−ΔH/RT)_per_s": 12.4}}, "300 °C": {"log10_of_the_rate_per_s": {"ωB97M-V": -3.8, "PBE0-D3(BJ)": -4.6, "r²SCAN-D4": -4.2, "ωB97M(2)": -4.0, "CCSD(T)": -4.1}, "spread_across_methods_in_powers_of_ten": 0.8, "in_ωB97M-V": {"set_by": "the saddle", "ΔH_kJ_per_mol": 178, "log10_of_the_prefactor_of_exp(−ΔH/RT)_per_s": 12.5}}, "400 °C": {"log10_of_the_rate_per_s": {"ωB97M-V": -1.2, "PBE0-D3(BJ)": -1.9, "r²SCAN-D4": -1.6, "ωB97M(2)": -1.5, "CCSD(T)": -1.5}, "spread_across_methods_in_powers_of_ten": 0.7, "in_ωB97M-V": {"set_by": "the saddle", "ΔH_kJ_per_mol": 178, "log10_of_the_prefactor_of_exp(−ΔH/RT)_per_s": 12.6}}}, "species": [{"species": "TaCl4(NHMe)", "name": "tetrachloro(methylamido)tantalum", "formula": "CH4Cl4NTa", "spin": "singlet", "starts_relaxed": {"by the learned potential": 24, "by DFT, until clearly higher": 1}, "in_PBE0-D3(BJ)": {"bonds_to_the_centre": [{"ligand": "Cl", "count": 1, "distances_Å": {"Ta–Cl": 2.331}, "bond_order": 0.9, "relaxed_force_constant_N_per_m": 207, "ligand's_intrinsic_charge_e": -0.34}, {"ligand": "Cl", "count": 2, "distances_Å": {"Ta–Cl": 2.292}, "bond_order": 0.97, "relaxed_force_constant_N_per_m": 236, "ligand's_intrinsic_charge_e": -0.31}, {"ligand": "Cl", "count": 1, "distances_Å": {"Ta–Cl": 2.316}, "bond_order": 0.95, "relaxed_force_constant_N_per_m": 219, "ligand's_intrinsic_charge_e": -0.31}, {"ligand": "NHMe", "count": 1, "distances_Å": {"Ta–N": 1.933}, "bond_order": 1.18, "relaxed_force_constant_N_per_m": 387, "ligand's_intrinsic_charge_e": -0.12}], "angles_degrees": {"Cl–Ta–Cl": [91, 125, 176], "Cl–Ta–N": [88, 118]}, "centre's_charge_e": {"intrinsic": 1.39, "Bader": 2.64}, "dipole_moment_D": 3.16, "highest_filled_level_eV": -8.23, "orbital_gap_eV": 4.99, "zero_point_energy_kJ_per_mol": 156.1, "entropy_at_298_K_J_per_mol_K": 449, "strongest_harmonic_infrared_bands_[cm⁻¹,km/mol]": [[363, 171], [393, 126], [540, 72], [582, 46], [1144, 103]], "atoms_Å": "Ta 0.000 0.000 0.000; Cl -1.680 -1.575 -0.358; Cl 0.358 -0.814 2.112; Cl -1.436 1.710 -0.513; Cl 1.755 1.492 0.239; C 2.238 -0.628 -2.134; N 0.968 -0.822 -1.457; H 2.984 -1.342 -1.777; H 2.112 -0.768 -3.210; H 2.610 0.377 -1.955; H 0.478 -1.627 -1.827"}}, {"species": "TaHCl4", "name": "tetrachlorohydridotantalum", "formula": "HCl4Ta", "spin": "singlet", "starts_relaxed": {"by the learned potential": 16, "by DFT, until clearly higher": 3}, "in_PBE0-D3(BJ)": {"bonds_to_the_centre": [{"ligand": "H", "count": 1, "distances_Å": {"Ta–H": 1.722}, "bond_order": 0.84, "relaxed_force_constant_N_per_m": 228, "ligand's_intrinsic_charge_e": -0.16}, {"ligand": "Cl", "count": 2, "distances_Å": {"Ta–Cl": 2.29}, "bond_order": 1.01, "relaxed_force_constant_N_per_m": 252, "ligand's_intrinsic_charge_e": -0.28}, {"ligand": "Cl", "count": 2, "distances_Å": {"Ta–Cl": 2.26}, "bond_order": 1.07, "relaxed_force_constant_N_per_m": 268, "ligand's_intrinsic_charge_e": -0.25}], "angles_degrees": {"Cl–Ta–Cl": [96, 122, 157], "Cl–Ta–H": [78, 119]}, "centre's_charge_e": {"intrinsic": 1.21, "Bader": 2.47}, "dipole_moment_D": 0.45, "highest_filled_level_eV": -8.66, "orbital_gap_eV": 5.42, "zero_point_energy_kJ_per_mol": 33.9, "entropy_at_298_K_J_per_mol_K": 381, "strongest_harmonic_infrared_bands_[cm⁻¹,km/mol]": [[368, 20], [383, 256], [409, 11], [906, 17], [1986, 88]], "atoms_Å": "Ta 0.000 0.000 0.000; H 0.245 1.136 -1.271; Cl 2.252 -0.191 -0.365; Cl -2.119 0.804 -0.321; Cl -0.493 -2.144 -0.519; Cl 0.180 0.693 2.144"}}, {"species": "HN=CH2", "name": "methanimine", "formula": "CH3N", "smiles": "C=N", "spin": "singlet"}], "run_times": ["search over shapes, conformers and spins, with the learned potential OrbMol-v2, 3 runs (5 to 11 atoms): 16 to 43 s each on 4 vCPUs (AMD EPYC).", "PBE0-D3(BJ) relaxations and vibrations, in the DFT code (11 atoms): 219 s on 8 vCPUs (AMD EPYC).", "single points in four functionals, with PBE0's charges and bond orders, in the DFT code, 2 runs (11 atoms): 122 to 142 s each on 8 vCPUs (AMD EPYC).", "PBE0-D3(BJ) relaxations and vibrations, in the DFT code, 2 runs (5 to 6 atoms): 31 to 422 s each on 4 vCPUs (AMD EPYC).", "single points in four functionals, with PBE0's charges and bond orders, in the DFT code, 2 runs (5 to 6 atoms): 21 to 115 s each on 4 vCPUs (AMD EPYC).", "PBE0 single points without and with spin–orbit coupling, in the DFT code, 4 runs (5 to 11 atoms): 6 to 30 s each on 4 vCPUs (AMD EPYC).", "CCSD(T) in a triple-zeta basis, and MP2 in a quadruple-zeta one, in the DFT code, 3 runs (6 to 11 atoms): 32 to 313 s each on 16 vCPUs (AMD EPYC).", "CCSD(T) in a triple-zeta basis, and MP2 in a quadruple-zeta one, in the DFT code (5 atoms): 10 s on 4 vCPUs (AMD EPYC).", "search for the saddle point, with the learned potential OrbMol-v2 (11 atoms): 119 s on 4 vCPUs (AMD EPYC).", "PBE0-D3(BJ) saddle search and vibrations, in the DFT code (11 atoms): 936 s on 8 vCPUs (AMD EPYC)."]}